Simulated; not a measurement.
{"formula": "CaMoRuP2", "space_group": "I-4m2", "property": "optical response and colour of a metal", "method": {"name": "r²SCAN", "program": "dft", "known_error": "In our tests on 21 metals, its reflectance near 633 nm missed the measured one by 4 percentage points in the median, but by 19 to 28 in copper, TiN and AuAl₂, and in an earlier test by 38 in VN."}, "notes": ["The spectrum is that of independent particles, without local fields or spin–orbit coupling. The free electrons' damping isn't calculated, but taken as 0.1 eV. The transitions between bands are smeared by 0.1 eV, and their lifetimes, which would smooth peaks and dips, are left out.", "A reflectance is a flat surface's at normal incidence, and the colour is that of its mirror reflection in daylight. They and ε are means over polarisations. The film is free-standing and has that mean ε, and the sunlight is AM1.5G. The sphere is far smaller than the wavelength, and a value for a range is a mean over photon energy. The dip is the lowest clear local minimum from 390 to 750 nm, and its place is only rough.", "The lowest plasmon is taken as the first energy at which ε₁ rises through zero with an ε₂ under 2, or under 5 if that zero is sharp. The strongest peak of energy loss can lie far higher. Over 8 eV ε₁ often grazes zero, so the plasmon can be many eV wide, and another zero could have counted. Its energy hasn't been tested against measurement."], "values": {"unscreened_plasma_energy_of_free_electrons_eV": 3.1, "least_unscreened_plasma_energy_over_polarisations_eV": 1.68, "polarisation_of_plasmon_and_onset": "across c", "lowest_plasmon_eV": 19.82, "interband_onset_eV": null, "reflectance_percent": {"450 nm": 42, "550 nm": 41, "633 nm": 43, "650 nm": 44}, "permittivity_at_633_nm": {"ε1": 1.7, "ε2": 13}, "dip_in_reflectance": {"wavelength_nm": 560, "reflectance_percent": 40}, "interband_ε2": {"0.5 eV": 49, "0.75 eV": 34, "1 eV": 19, "1.25 eV": 17, "1.5 eV": 17, "2 eV": 12, "3 eV": 12, "5 eV": 8.5}, "colour_CIELAB": {"L*": 71, "a*": -2, "b*": -1, "C*": 2}, "sunlight_absorbed_by_an_opaque_piece_percent": 51, "daylight_through_a_10_nm_film_percent": 36, "width_of_hyperbolic_range_eV": 0.0, "absorption_of_a_small_sphere_in_water_um2_per_um3": {"400 to 700 nm": 16, "700 to 1350 nm": 7.2}, "mean_interband_ε2_from_800_to_2500_nm": 26}, "structure": {"cell": {"a": 4.154, "c": 9.721}, "sites": [["Ca", "2a", 0, 0, 0], ["Mo", "2c", 0, 0.5, 0.25], ["Ru", "2d", 0, 0.5, 0.75], ["P", "4e", 0, 0, 0.3666]], "relaxed_in": "r²SCAN", "starting_structure": "a calculated one from the Alexandria database"}, "ground_state": {"method": "r²SCAN", "program": "dft", "energy_above_hull_meV_per_atom": 113, "magnetic_order": "none"}, "notes_on_the_results": {"notes": ["The free electrons' plasma energy is 3.10 eV (3.6 across c and 1.7 along c). The plasmon is given for light polarised across c, where the crystal conducts best. That polarisation's ε₁ first rises through zero at 1.35 eV, but with an ε₂ of 14 that is too damped to count as a plasmon. The lowest zero that is sharp, or has little loss, is the plasmon at 19.82 eV.", "Up to 8 eV, the mean ε₂ of the transitions between bands has local peaks of 17 at 2.5 eV and 11 at 6.0 eV. For light polarised across c, the ε₂ of the transitions between bands is already over 1 at 0.3 eV, the lowest energy that is looked at, so no onset is given. A clear window, in which it stays under 1 just above the plasmon, is looked for only where the plasmon lies under 5 eV.", "At 633 nm, by axis, ε is 4.3 + 9.7i across c and −3.3 + 19i along c. Depending on the polarisation, it reflects 36% across c and 57% along c, a contrast of 21 points.", "The absorption of a small sphere of it in water has no strong, clear peak between 0.5 and 5 eV, but rises to 37 μm² per μm³ by 5 eV. The sphere's plasmon needs ε₁ near −3.5 and a small ε₂.", "From 0.3 eV, the lowest energy that is looked at, to 1.34 eV, ε₁ is negative for one polarisation and positive for another, and that is the widest of several such stretches. But to count as hyperbolic it has to be larger in size than ε₂ in both, and no such range is 0.05 eV wide. Within that stretch it comes nearest at 0.92 eV, where ε is −19 + 23i across c and 21 + 21i along c."]}, "run_times": {"this_property": ["r²SCAN single point with independent-particle optics (5 atoms, 864 k-points, 68 bands, k·p interpolation between the k-points): 46 s on 4 vCPUs (AMD EPYC)."]}}